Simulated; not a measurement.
{"formula": "Na2Cd(SO4)2·2H2O", "space_group": "P2_1/c", "property": "band gap", "method": {"name": "HSE06, without phonons or spin–orbit coupling, but for the values that name the coupling", "program": "dft"}, "notes": ["Coordinates of k are in the reciprocal axes of the conventional cell."], "structure": {"cell": {"a": 5.863, "b": 12.977, "c": 5.577, "beta": 106.54}, "sites": [["Na", "4e", 0.4155, 0.1163, 0.7312], ["Cd", "2a", 0, 0, 0], ["H", "4e", 0.0951, 0.2118, 0.9887], ["H", "4e", 0.3238, 0.163, 0.1727], ["S", "4e", 0.2392, 0.6178, 0.0826], ["O", "4e", 0.0036, 0.6659, 0.0244], ["O", "4e", 0.1973, 0.1502, 0.0159], ["O", "4e", 0.2477, 0.5408, 0.8855], ["O", "4e", 0.2922, 0.5615, 0.3265], ["O", "4e", 0.4296, 0.6942, 0.0948]], "relaxed_in": "r²SCAN", "starting_structure": "a measured one from the Crystallography Open Database"}, "values": {"band_gap_eV": 6.15, "gap_type": "indirect", "valence_top_at": "zone-boundary point k = (0.5, 0, 0)", "conduction_bottom_at": "Γ", "least_direct_gap_eV": 6.3, "least_direct_gap_at": "Γ", "band_gap_with_spin_orbit_eV": 6.15}, "ground_state": {"method": "r²SCAN", "program": "dft", "energy_above_hull_meV_per_atom": 0, "band_gap_eV": 4.93, "magnetic_order": "none"}, "notes_on_the_results": {"notes": ["Spin–orbit coupling doesn't change the gap in r²SCAN on this structure, and so is taken not to change HSE06's."], "on_the_method": {"known_error": "In our tests on 19 crystals other than halides to which it gave over 6 eV, HSE06 missed the measured gap, mostly an edge of absorption, by 0.65 eV on average, and was usually too narrow."}}, "run_times": {"this_property": ["HSE06 single point with band energies (38 atoms, 16 k-points, bands at 4 k-points): 37 s on 16 vCPUs (AMD EPYC).", "r²SCAN+SOC single point with band energies (38 atoms, 24 k-points, with a search for the band edges over many further k-points): 29 s on 16 vCPUs (AMD EPYC).", "Together these used 18 vCPU-minutes.", "Of these, the runs added for a study of the band edges with spin–orbit coupling (methods run: r²SCAN+SOC) used 7.7 vCPU-minutes.", "A calculation may also rest on runs that weren't added for it."]}}